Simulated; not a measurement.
{"formula": "La4FeRu3As4O4", "space_group": "P-42m", "property": "Bader charges", "method": {"name": "r²SCAN, with Bader's analysis of the density", "program": "our DFT code", "known_error": "In our tests on over 100 crystals, our DFT code's and VASP's mean charges of an element differed by 0.01 e in the median, and by about 0.3 e at most, in perchlorates, where our DFT code's match a calculation with all the electrons."}, "notes": ["A Bader charge is not an oxidation state: in a salt it's usually smaller, and in an alloy it also counts how the atoms share the space.", "Our own script averages the atoms' charges, and gives any maximum of the density on a bond between two like atoms of a non-metal or metalloid to those atoms.", "Electrons between the atoms, as in an electride, count as an atom's unless the density has a maximum there.", "The remaining notes are on the crystal's structure and ground state.", "r²SCAN can give a metal moments that are too large, or that the real one lacks, and can choose the wrong order."], "caution": "The crystal's structure or ground state is in some doubt; see the notes after the results.", "values": {"mean_charges_e": {"La": 2.0, "Fe": 0.44, "Ru": -0.2, "As": -0.61, "O": -1.35}, "mean_basin_volumes_Å3": {"La": 19.5, "Fe": 13.3, "Ru": 18.4, "As": 22.6, "O": 13.4}}, "structure": {"cell": {"a": 5.779, "c": 8.699}, "sites": [["La", "4n", 0.2504, 0.2504, 0.3602], ["Fe", "1a", 0, 0, 0], ["Ru", "1d", 0.5, 0.5, 0], ["Ru", "2e", 0.5, 0, 0], ["As", "4n", 0.252, 0.252, 0.8494], ["O", "1b", 0.5, 0.5, 0.5], ["O", "1c", 0, 0, 0.5], ["O", "2f", 0.5, 0, 0.5]], "relaxed_in": "r²SCAN", "starting_structure": "a calculated one from the Materials Project"}, "ground_state": {"method": "r²SCAN", "program": "our DFT code", "energy_above_hull_meV_per_atom": 29, "magnetic_order": "ferromagnetic", "kind_of_order_is_decided_in_this_method": false}, "notes_on_the_results": {"notes": ["The remaining notes are on the crystal's structure and ground state.", "Another structure of this formula, one from the Materials Project in space group P-4m2, lies 8 meV per atom below the crystal.", "The magnetic order is undecided, since the lowest states are too close to rank with confidence."]}, "run_times": {"this_property": ["Our DFT code, r²SCAN single point with Bader charges (16 atoms, 288 k-points, spin-polarised): 80 s on 16 vCPUs (AMD EPYC)."]}}